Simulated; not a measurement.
{"formula": "Li4PtGeO6", "space_group": "C2", "property": "Bader charges", "method": {"name": "r²SCAN, with Bader's analysis of the density", "program": "our DFT code", "known_error": "In our tests on over 100 crystals, our DFT code's and VASP's mean charges of an element differed by 0.01 e in the median, and by about 0.3 e at most, in perchlorates, where our DFT code's match a calculation with all the electrons."}, "notes": ["A Bader charge is not an oxidation state: in a salt it's usually smaller, and in an alloy it also counts how the atoms share the space.", "Our own script averages the atoms' charges, and gives any maximum of the density on a bond between two like atoms of a non-metal or metalloid to those atoms.", "The values leave out spin–orbit coupling.", "The remaining notes are on the crystal's structure and ground state.", "In our tests on compounds of Rh, Ir, Pd, Pt or Au with oxygen or a halogen, the gap in r²SCAN was typically 30 to 50% narrower than HSE06's, which may itself be too wide."], "values": {"mean_charges_e": {"Li": 0.9, "Pt": 1.52, "Ge": 2.46, "O": -1.27}, "mean_basin_volumes_Å3": {"Li": 2.9, "Pt": 12.3, "Ge": 6.1, "O": 12.6}}, "structure": {"cell": {"a": 5.072, "b": 8.783, "c": 5.052, "beta": 109.72}, "sites": [["Li", "2a", 0, 0, 0], ["Li", "2a", 0, 0.324, 0], ["Li", "2a", 0, 0.6615, 0], ["Li", "2b", 0, 0.162, 0.5], ["Pt", "2b", 0, 0.4951, 0.5], ["Ge", "2b", 0, 0.8289, 0.5], ["O", "4c", 0.2234, 0.6701, 0.7294], ["O", "4c", 0.2353, 0.834, 0.2752], ["O", "4c", 0.2408, 0.9811, 0.7281]], "relaxed_in": "r²SCAN", "starting_structure": "a calculated one from the Open Quantum Materials Database"}, "ground_state": {"method": "r²SCAN", "program": "our DFT code", "energy_above_hull_meV_per_atom": 0, "magnetic_order": "none"}, "run_times": {"this_property": ["Our DFT code, r²SCAN single point with Bader charges (12 atoms, 360 k-points): 40 s on 4 vCPUs (Intel Xeon)."]}}